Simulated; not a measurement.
{"title": "AsH₃(g) → AsH₂* + H*, at the two atoms of one dimer (bare Si and bare P) on Si(001)-2×1", "sort": "dissociative adsorption", "process": "epitaxy on Si from the vapour, or its doping, pretreatment or contamination", "equation": "AsH₃(g) → AsH₂* + H*", "surface": "Si(001)-2×1: rows of dimers, eight to a cell. It is clean. The site is the two atoms of one dimer (Si and P), which are bare. In the equation, * marks a group on the surface.", "molecules": ["arsine"], "series": [{"series": "dissociative adsorption, as the site's atoms change (reaction: AsH₃(g) → AsH₂* + H*; crystal: Si; face: (001)-2×1; cover of the other sites: none; site: the two atoms of one dimer)", "what_changes": "the site's atoms", "here": "at the two atoms of one dimer (bare Si and bare P)"}, {"series": "dissociative adsorption, as the reaction changes (crystal: Si; face: (001)-2×1; cover of the other sites: none; at the two atoms of one dimer (bare Si and bare P))", "what_changes": "the reaction", "here": "AsH₃(g) → AsH₂* + H*"}], "method": {"slab": "The slab has 7 atomic layers, and was built at the bulk's r²SCAN+rVV10 lattice constants. Its lowest two layers are held, as is the underside's ending of H. The top's reconstruction and cover were chosen, and weren't tested against others. For this record DFT relaxed all but the 64 held atoms of the slab's 144 (Si₁₁₁PH₃₂), in a periodic cell of 15.37 by 15.37 Å at 90° (2.36 nm²) that is 25 Å high.", "dft": "Plane-wave PAW DFT in our DFT code, with a cutoff of 510 eV (around which the plane waves fade out), the single k-point (0.25, 0.25), Gaussian smearing of 0.02 eV and a dipole correction. Each gas is one molecule in a box, at the same cutoff. Structures were converged on r²SCAN+rVV10's own forces, to 0.03 eV/Å unless a doubt says otherwise, by our optimiser, in which a learned potential only chooses the next point. Each energy is then a single point with a search for lower electronic states, magnetic ones included. The values in HSE06-D3(BJ), rev-vdW-DF2 and RPBE are such single points on r²SCAN+rVV10's structures, and not those methods' own minima or saddles. RPBE has no dispersion term, so can put a state that dispersion binds, as it does a large adsorbed molecule, far too high.", "search": "Paths were searched with the potential PET-MAD (PET-MAD-S 1.6, learned from r²SCAN without spin), with D3(BJ) added. From 2 choices of reacting atoms it relaxed 896 poses with the bonds half made, tried to climb from 78 of them to saddles, and drove the bonds from 90 other starts, and found 86 paths, repeats included. The choices were of these sorts: AsH₂ goes to the Si atom and H to the P atom; AsH₂ goes to the P atom and H to the Si atom. Some of those tries were on this slab with its other bare atoms of group IV capped by H, since the potential can let them catch the fragments. A saddle from there was only a first guess on the bare slab. 3 of the lowest paths were then tried in DFT. The record gives one that runs downhill from the gas if there is one, and otherwise the lowest, preferring those without side reactions. Each saddle has a negative curvature in DFT, and was followed down on both sides. A lower path, or another reaction altogether, may exist. Any barrier between the gas and the path's start wasn't searched for in DFT.", "zero_point_terms": "They are harmonic, from the vibrations of 10 atoms at and around the reacting bonds, with all the others held. Each is for r²SCAN+rVV10's own states, and needn't suit a method whose value is between others. ", "warnings": "The optimiser's points go through the program's interface for dynamics, which can warn of a trajectory's energy whenever the search jumps to an unrelated structure. A real change of electronic state at a given structure shows against its single point, and is then listed as a doubt."}, "known_errors": ["This sort of step missed our check against measurements. Against 3 measured activation energies of hydrides' and HCl's sticking on Si(001) and Ge(001), with zero-point terms added and the lowest of our mechanisms for each, r²SCAN+rVV10 was off by 0.33 eV on average (98% of their mean size), and too low in each. On the same structures the error was 0.26 eV (77%) in HSE06-D3(BJ), 0.21 eV (62%) in rev-vdW-DF2, 0.19 eV (57%) in RPBE. An apparent activation energy of sticking is only a rough measure of the saddle's energy from the gas.", "In 94 random steps of this kind, a second search with two to four times the tries found a path more than 0.1 eV lower, or one with no barrier, in 6, where barriers averaged 1.0 eV. Six slower ones hadn't ended, and neither search can find a mechanism that wasn't among its routes.", "On our structures, mostly of non-metals, VASP's single points repeated 133 of r²SCAN+rVV10's barriers to 0.008 eV on average (1% of their mean size), and 159 reaction energies to 0.012 eV (1%). A finer k-mesh moved such values by under 0.01 eV on average (under 1%), and by 0.17 eV at most.", "Energies are electronic ones, extrapolated to no smearing, with no zero-point, thermal or entropy terms and no spin–orbit coupling. They hold for this slab and coverage, and the slab's size wasn't varied for this case."], "doubts": ["Some of these results are doubtful; see the notes after them."], "reacting_bonds": {"site_and_mechanism": "AsH₂ goes to the Si atom and H to the P atom", "bonds_to_form": ["As145–Si11", "H146–P12"], "bonds_to_break": ["As145–H146"]}, "outcome": "One saddle was found on the path.", "values": [{"quantity": "barrier", "definition": "The energy of the saddle less that of the adsorbed complex. The path itself starts 0.29 eV above the latter, and no barrier between those two was calculated.", "eV": {"r²SCAN+rVV10": 0.95, "HSE06-D3(BJ)": 1.06, "rev-vdW-DF2": 0.83, "RPBE": 0.86}, "agreement": "The slab's 3 methods with dispersion span 0.23 eV, or 24% of r²SCAN+rVV10's value.", "zero_point_term_to_add_eV": {"r²SCAN+rVV10": -0.09}}, {"quantity": "saddle's energy from the gas", "definition": "The energy of the saddle less that of the reactants apart. It's negative where the saddle lies below the gas's level.", "eV": {"r²SCAN+rVV10": 0.02, "HSE06-D3(BJ)": -0.06, "rev-vdW-DF2": 0.04, "RPBE": 0.48}, "agreement": "The slab's 3 methods with dispersion disagree on the sign, and span 0.10 eV.", "zero_point_term_to_add_eV": {"r²SCAN+rVV10": -0.02}}, {"quantity": "reverse barrier", "definition": "The energy of the saddle less that of the path's end.", "eV": {"r²SCAN+rVV10": 1.65, "HSE06-D3(BJ)": 1.68, "rev-vdW-DF2": 1.59, "RPBE": 1.6}, "agreement": "The slab's 3 methods with dispersion span 0.09 eV, or 5% of r²SCAN+rVV10's value.", "zero_point_term_to_add_eV": {"r²SCAN+rVV10": -0.1}}, {"quantity": "adsorption energy", "definition": "The energy of the adsorbed complex less that of the reactants apart. It's negative where the gas binds, before it reacts. Only places near the reacting sites were searched.", "eV": {"r²SCAN+rVV10": -0.92, "HSE06-D3(BJ)": -1.12, "rev-vdW-DF2": -0.79, "RPBE": -0.38}, "agreement": "The slab's 3 methods with dispersion agree on the sign, and span 0.33 eV, or 36% of r²SCAN+rVV10's value. RPBE, without dispersion, has the same sign as r²SCAN+rVV10.", "zero_point_term_to_add_eV": {"r²SCAN+rVV10": 0.07}}, {"quantity": "reaction energy", "definition": "The energy of the path's end less that of the reactants apart. It's negative where the step releases energy. The product is the minimum in which this path ends, and may not be the lowest.", "eV": {"r²SCAN+rVV10": -1.62, "HSE06-D3(BJ)": -1.74, "rev-vdW-DF2": -1.54, "RPBE": -1.13}, "agreement": "The slab's 3 methods with dispersion agree on the sign, and span 0.20 eV, or 12% of r²SCAN+rVV10's value. RPBE, without dispersion, has the same sign as r²SCAN+rVV10.", "zero_point_term_to_add_eV": {"r²SCAN+rVV10": 0.08}}], "rate_constants": {"about": "log₁₀ of rates in s⁻¹ over one saddle at one site, by harmonic transition-state theory. Each takes its method's energies, and r²SCAN+rVV10's quantum vibrations of the atoms that the zero-point terms cover, with those under 50 cm⁻¹ raised to that. The spread is that of the methods with dispersion. It isn't the whole error, since tunnelling, other paths, anharmonic motion and the other atoms' entropy are left out. None is given where a barrier is too low for the theory, or from a molecule that the method binds by under 3kT. They haven't been checked against measurements, and aren't rates of growth or etching.", "tables": [{"of": "From the gas over the saddle. It's for a free site and an ideal gas at 1 Torr, and holds while adsorbed molecules mostly desorb again. None is given where they would mostly fill the site.", "rates": [{"celsius": 400, "log10_per_second": {"r²SCAN+rVV10": 2.3, "HSE06-D3(BJ)": 2.9, "rev-vdW-DF2": 2.1, "RPBE": -1.1}, "spread_in_decades": 0.8}, {"celsius": 600, "log10_per_second": {"r²SCAN+rVV10": 2.5, "HSE06-D3(BJ)": 2.9, "rev-vdW-DF2": 2.3, "RPBE": -0.2}, "spread_in_decades": 0.6}, {"celsius": 800, "log10_per_second": {"r²SCAN+rVV10": 2.6, "HSE06-D3(BJ)": 3.0, "rev-vdW-DF2": 2.5, "RPBE": 0.5}, "spread_in_decades": 0.5}, {"celsius": 1000, "log10_per_second": {"r²SCAN+rVV10": 2.7, "HSE06-D3(BJ)": 3.1, "rev-vdW-DF2": 2.7, "RPBE": 1.0}, "spread_in_decades": 0.4}]}, {"of": "From the adsorbed complex over the saddle. The molecule can desorb instead, so this doesn't rank gases by how readily they react. ", "rates": [{"celsius": 400, "log10_per_second": {"r²SCAN+rVV10": 6.4, "HSE06-D3(BJ)": 5.5, "rev-vdW-DF2": 7.2, "RPBE": 7.0}, "spread_in_decades": 1.7}, {"celsius": 600, "log10_per_second": {"r²SCAN+rVV10": 7.9, "HSE06-D3(BJ)": 7.2, "rev-vdW-DF2": 8.6, "RPBE": 8.4}, "spread_in_decades": 1.4}, {"celsius": 800, "log10_per_second": {"r²SCAN+rVV10": 8.8, "HSE06-D3(BJ)": 8.3, "rev-vdW-DF2": 9.4, "RPBE": 9.3}, "spread_in_decades": 1.1}, {"celsius": 1000, "log10_per_second": {"r²SCAN+rVV10": 9.5, "HSE06-D3(BJ)": 9.1, "rev-vdW-DF2": 10.0, "RPBE": null}, "spread_in_decades": 0.9}]}, {"of": "Backwards from the path's end over the saddle.", "rates": [{"celsius": 400, "log10_per_second": {"r²SCAN+rVV10": 1.4, "HSE06-D3(BJ)": 1.2, "rev-vdW-DF2": 1.9, "RPBE": 1.8}, "spread_in_decades": 0.7}, {"celsius": 600, "log10_per_second": {"r²SCAN+rVV10": 4.2, "HSE06-D3(BJ)": 4.0, "rev-vdW-DF2": 4.5, "RPBE": 4.4}, "spread_in_decades": 0.5}, {"celsius": 800, "log10_per_second": {"r²SCAN+rVV10": 5.9, "HSE06-D3(BJ)": 5.7, "rev-vdW-DF2": 6.2, "RPBE": 6.1}, "spread_in_decades": 0.5}, {"celsius": 1000, "log10_per_second": {"r²SCAN+rVV10": 7.1, "HSE06-D3(BJ)": 6.9, "rev-vdW-DF2": 7.3, "RPBE": 7.3}, "spread_in_decades": 0.4}]}]}, "notes": ["HSE06-D3(BJ)'s values are less sure, since the program warned of the surface before the step, the saddle, the path's end and the adsorbed complex (dispersion reference change, gap may close)."], "states": {"about": "All of these are r²SCAN+rVV10's, unless a key names another method. An atom's number is its place in the cell, and a bonded neighbour is any atom within about 1.3 times the sum of the covalent radii, which at a saddle can be a mere contact. Energies count from the surface before the step, with any arriving gas far away. An imaginary wavenumber is from DFT's curvature along a direction that the optimiser's model gave, so its size is a lower limit. Stiff vibrations are the harmonic ones above 1300 cm⁻¹, of the atoms around the reacting bonds alone. Bader's charges are left out where their basins were doubtful, and on a slab with covalent bonds between like atoms, where their signs can mislead. Löwdin's are on another scale, and are too positive by the electrons that their orbitals miss, as their mean shows. Atoms' moments are Hirshfeld's. A slab's gap and edges are those of the whole thin slab at its k-points, surface states and underside included, so they aren't the material's own. Those points omit Γ, so they can overstate even the slab's gap, and serve only to compare states. Where a molecule has no bound empty level, its LUMO is a state of its box. The dipole is the whole cell's, and is positive where its positive end is on top.", "in_order": [{"state": "the surface before the step", "is": "a minimum", "bonded_neighbours_Å": {"Si11": "P12 2.30, Si23 2.36, Si27 2.36", "P12": "Si11 2.30, Si28 2.32, Si24 2.32"}, "loewdin_charges_e": {"Si11": 0.16, "P12": -0.16, "mean of all atoms": 0.04}, "moments_muB": {"cell": 1.0, "Si11": 0.55}, "gap_eV": {"r²SCAN+rVV10": 0.59, "HSE06-D3(BJ)": 0.95}, "band_edges_from_the_vacuum_eV": {"r²SCAN+rVV10": {"highest_filled": -5.33, "lowest_empty": -4.73}, "HSE06-D3(BJ)": {"highest_filled": -5.48, "lowest_empty": -4.53}}, "dipole_e_Å": -0.34}, {"state": "the arriving gas", "is": "a molecule of AsH₃", "lengths_Å": {"As145–H146": 1.52}, "stiff_vibrations_per_cm": [2189, 2204, 2204], "bonded_neighbours_Å": {"As145": "H148 1.52, H147 1.52, H146 1.52", "H146": "As145 1.52"}, "loewdin_charges_e": {"As145": 0.09, "H146": 0.03, "mean of all atoms": 0.04}, "homo_lumo_gap_eV": {"r²SCAN+rVV10": 6.79, "HSE06-D3(BJ)": 6.85}}, {"state": "the adsorbed complex", "is": "a minimum off the path, the lowest that was found with the gas whole, which may lie at another site", "energy_eV": -0.92, "lengths_Å": {"As145–H146": 1.51, "As145–Si15": 2.42, "As145–Si31": 3.7}, "stiff_vibrations_per_cm": [2136, 2258, 2279], "bonded_neighbours_Å": {"Si15": "Si27 2.35, Si31 2.36, Si16 2.41, As145 2.42", "Si31": "Si47 2.34, Si15 2.36, Si3 2.38, Si46 2.39", "As145": "H147 1.50, H148 1.50, H146 1.51, Si15 2.42", "H146": "As145 1.51"}, "loewdin_charges_e": {"Si15": 0.13, "Si31": 0.03, "As145": 0.44, "H146": 0.05, "mean of all atoms": 0.04}, "moments_muB": {"cell": 1.0, "Si11": 0.56}, "gap_eV": {"r²SCAN+rVV10": 0.57, "HSE06-D3(BJ)": 0.94}, "dipole_e_Å": 0.17, "other_bonds_since_the_reactants": "Si15–As145 formed"}, {"state": "the path's start", "is": "a minimum", "energy_eV": -0.63, "lengths_Å": {"As145–Si11": 2.43, "H146–P12": 3.93, "As145–H146": 1.5}}, {"state": "the saddle", "is": "a saddle", "energy_eV": 0.02, "lengths_Å": {"As145–Si11": 2.41, "H146–P12": 1.99, "As145–H146": 1.66}, "angles_deg": {"H146–As145–Si11": 80, "As145–H146–P12": 120}, "imaginary_wavenumber_per_cm": 916, "stiff_vibrations_per_cm": [1399, 2180, 2247], "bonded_neighbours_Å": {"Si11": "P12 2.33, Si27 2.34, Si23 2.34, As145 2.41", "P12": "Si28 2.32, Si24 2.32, Si11 2.33", "As145": "H148 1.50, H147 1.51, H146 1.66, Si11 2.41", "H146": "As145 1.66"}, "loewdin_charges_e": {"Si11": 0.2, "P12": -0.13, "As145": 0.29, "H146": 0.09, "mean of all atoms": 0.04}, "moments_muB": {"cell": -1.0, "Si4": -0.17, "Si7": -0.15, "Si15": -0.14}, "gap_eV": {"r²SCAN+rVV10": 0.12, "HSE06-D3(BJ)": 0.21}, "dipole_e_Å": 0.22}, {"state": "the path's end", "is": "a minimum", "energy_eV": -1.62, "lengths_Å": {"As145–Si11": 2.38, "H146–P12": 1.42, "As145–H146": 3.45}, "stiff_vibrations_per_cm": [2158, 2171, 2375], "bonded_neighbours_Å": {"Si11": "P12 2.35, Si23 2.36, Si27 2.36, As145 2.38", "P12": "H146 1.42, Si28 2.33, Si24 2.33, Si11 2.35", "As145": "H147 1.52, H148 1.52, Si11 2.38", "H146": "P12 1.42"}, "loewdin_charges_e": {"Si11": 0.22, "P12": 0.14, "As145": 0.05, "H146": 0.07, "mean of all atoms": 0.04}, "moments_muB": {"cell": -1.0, "Si4": -0.18, "Si15": -0.15, "Si7": -0.14}, "gap_eV": {"r²SCAN+rVV10": 0.13, "HSE06-D3(BJ)": 0.22}, "dipole_e_Å": -0.14}]}, "structures": {"about": "Positions in Å of the reacting groups and the atoms that hold them, with the vacuum along +z. The slab is periodic in its plane, so two bonded atoms may be printed a cell apart. The minima and saddles are r²SCAN+rVV10's.", "the path's start": "Si11 8.69 7.69 14.66; P12 10.94 7.69 15.00; Si23 7.80 5.73 13.70; Si24 11.38 5.77 13.76; Si27 7.80 9.64 13.70; Si28 11.38 9.61 13.76; As145 8.01 7.72 16.99; H146 8.46 6.57 17.84; H147 6.54 7.73 17.28; H148 8.48 8.88 17.80", "the saddle": "Si11 8.58 7.69 14.74; P12 10.90 7.69 14.90; Si23 7.79 5.73 13.71; Si24 11.38 5.73 13.74; Si27 7.79 9.64 13.71; Si28 11.39 9.65 13.75; As145 8.69 7.62 17.15; H146 10.31 7.53 16.79; H147 7.83 6.65 17.92; H148 8.32 8.93 17.78", "the path's end": "Si11 8.48 7.69 14.92; P12 10.82 7.69 14.75; Si23 7.80 5.77 13.72; Si24 11.39 5.67 13.72; Si27 7.80 9.60 13.72; Si28 11.38 9.71 13.72; As145 8.04 7.53 17.26; H146 11.28 7.69 16.09; H147 6.55 7.58 16.98; H148 8.11 9.04 17.43"}, "notes_on_the_results": {"doubts": ["In the adsorbed complex the molecule is bonded to Si15, outside the named site. So a value that counts from or to that complex isn't this site's own."]}, "run_times": ["relaxations with the learned potential PET-MAD and D3(BJ) (144 atoms): 82 s on 8 vCPUs (AMD EPYC).", "r²SCAN+rVV10 relaxation in our DFT code, with the learned potential PET-MAD choosing the steps, 11 runs (144 to 148 atoms): 198 to 1,126 s each on 16 vCPUs (AMD EPYC, Intel Xeon).", "r²SCAN+rVV10 single point in our DFT code, with a search for lower electronic states, 14 runs (144 to 148 atoms): 94 to 1,433 s each on 16 vCPUs (AMD EPYC, Intel Xeon).", "search for the step's paths with the learned potential PET-MAD and D3(BJ), 6 runs (148 to 162 atoms): 1,642 to 5,160 s each on 16 vCPUs (AMD EPYC).", "r²SCAN+rVV10 relaxation of a molecule in our DFT code, with the learned potential PET-MAD choosing the steps (4 atoms): 14 s on 8 vCPUs (AMD EPYC).", "r²SCAN+rVV10 single point of a molecule in our DFT code, with a search for lower electronic states (4 atoms): 15 s on 8 vCPUs (AMD EPYC).", "r²SCAN+rVV10 search for saddles and their ends in our DFT code, with the learned potential PET-MAD choosing the steps, 2 runs (148 atoms): 7,633 to 34,707 s each on 16 vCPUs (AMD EPYC, Intel Xeon).", "search for the lowest product with the learned potential PET-MAD and D3(BJ) (148 atoms): 288 s on 16 vCPUs (Intel Xeon).", "rev-vdW-DF2 single point of a molecule in our DFT code, with a search for lower electronic states (4 atoms): 11 s on 8 vCPUs (AMD EPYC).", "RPBE single point of a molecule in our DFT code, with a search for lower electronic states (4 atoms): 7 s on 8 vCPUs (AMD EPYC).", "HSE06-D3(BJ) single point of a molecule in our DFT code, with a search for lower electronic states (4 atoms): 12 s on 8 vCPUs (AMD EPYC).", "rev-vdW-DF2 single point in our DFT code, with a search for lower electronic states, 3 runs (144 to 148 atoms): 79 to 243 s each on 16 vCPUs (AMD EPYC, Intel Xeon).", "RPBE single point in our DFT code, with a search for lower electronic states, 3 runs (144 to 148 atoms): 67 to 207 s each on 16 vCPUs (AMD EPYC, Intel Xeon).", "HSE06-D3(BJ) single point in our DFT code, with a search for lower electronic states, 2 runs (144 to 148 atoms): 19 to 23 s each on one H200.", "HSE06-D3(BJ) single point in our DFT code, with a search for lower electronic states (148 atoms): 2,137 s on 16 vCPUs (Intel Xeon).", "r²SCAN+rVV10 force constants by finite differences in our DFT code, 6 runs (144 to 148 atoms): 728 to 6,526 s each on 16 vCPUs (AMD EPYC, Intel Xeon).", "r²SCAN+rVV10 force constants by finite differences in our DFT code (4 atoms): 38 s on 8 vCPUs (AMD EPYC).", "rev-vdW-DF2 single points on 3 structures in our DFT code, with a search for lower electronic states (148 atoms): 729 s on 16 vCPUs (AMD EPYC).", "RPBE single points on 3 structures in our DFT code, with a search for lower electronic states (148 atoms): 1,523 s on 16 vCPUs (Intel Xeon).", "HSE06-D3(BJ) single points on 3 structures in our DFT code, with a search for lower electronic states (148 atoms): 2,070 s on 16 vCPUs (AMD EPYC)."]}